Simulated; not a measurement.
{"formula": "La2Mn2C3", "space_group": "C2/m", "property": "altermagnetism and spin splitting", "method": {"name": "r²SCAN", "program": "dft", "known_error": "Its classing of a given order agreed with a second analysis for all 137 antiferromagnets in our tests, so it is as sure as the calculated order and structure."}, "notes": ["In the calculated order, spins are opposed in all of the Mn–Mn pairs at 2.63 Å and in none at 3.57 Å. The real crystal's pattern can be another.", "The remaining notes are on the crystal's structure and ground state.", "r²SCAN can give a metal moments that are too large, or that the real one lacks, and can choose the wrong order."], "values": {"is_altermagnet": false, "largest_spin_moment_within_a_sphere_μB": 1.69}, "structure": {"cell": {"a": 10.443, "b": 3.574, "c": 5.852, "beta": 104.26}, "sites": [["La", "4i", 0.3998, 0, 0.6851], ["Mn", "4i", 0.1599, 0, 0.9067], ["C", "2a", 0, 0, 0], ["C", "4i", 0.3004, 0, 0.2037]], "relaxed_in": "r²SCAN", "starting_structure": "a calculated one from the Alexandria database"}, "ground_state": {"method": "r²SCAN", "program": "dft", "energy_above_hull_meV_per_atom": 84, "magnetic_order": "antiferromagnetic"}, "notes_on_the_results": {"notes": ["It isn't an altermagnet, since an inversion takes one spin's atoms to the other's, which makes the two spins' bands the same at every k-point. None of the orders that were searched is one."]}}